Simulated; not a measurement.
{"formula": "Ba5AlMo2O11", "space_group": "Pnma", "property": "magnetic ground state among collinear orders", "method": {"name": "r²SCAN+U (U = 2.7 eV on Mo)", "program": "dft", "known_error": "On oxides and halides with a U in our tests, it told rightly whether a magnet has a net moment or is an antiferromagnet in 158 of 184, missed measured ordered moments by 0.3 μB on average, and gave an order to 10 of 11 that really have none. Its competing phases and elements may have used any of our builds. Put on one zero, their energies agreed within 0.13 meV per atom in nine of ten, but about one magnetic run in fifty ended in another state."}, "notes": ["The moments are spins alone, and a site's is that within a sphere whose radius is about 0.4 of its atom's shortest bond. That holds only a third to three quarters of a 4d or 5d ion's spin.", "A label such as Mo1 counts that element's sites, in the structure's order.", "The gap in r²SCAN+U may be too narrow, but a U on Mo or W can also open a gap in a crystal that is really a metal."], "caution": "Some of these results are doubtful; see the notes after them.", "values": {"magnetic_order": "antiferromagnetic", "kind_of_order_is_decided_in_this_method": true, "net_moment_μB_per_formula_unit": 0.0, "site_moments_μB": {"Mo1": [0.42, -0.42], "Mo2": [0.94, -0.94], "O1": [0.04, -0.04]}, "list_of_orders": [{"order": "the ground state's order (spins opposed in all of the Mo1–Mo2 pairs at 2.73 Å, all of the Mo1–Mo1 pairs at 5.89 Å, half of the Mo2–Mo2 pairs at 6.03 Å and all of the Mo1–Mo2 pairs at 6.87 Å)", "energy_meV_per_magnetic_atom": -4.4}, {"order": "spins opposed in all of the Mo1–Mo2 pairs at 2.73 Å, all of the Mo1–Mo1 pairs at 5.89 Å, half of the Mo2–Mo2 pairs at 6.03 Å and none of the Mo1–Mo2 pairs at 6.87 Å", "energy_meV_per_magnetic_atom": -4.4}, {"order": "spins opposed in all of the Mo1–Mo2 pairs at 2.73 Å, none of the Mo1–Mo1 pairs at 5.89 Å, none of the Mo2–Mo2 pairs at 6.03 Å and none of the Mo1–Mo2 pairs at 6.87 Å", "energy_meV_per_magnetic_atom": -1.6}, {"order": "spins opposed in all of the Mo1–Mo2 pairs at 2.73 Å, none of the Mo1–Mo1 pairs at 5.89 Å, none of the Mo2–Mo2 pairs at 6.03 Å and all of the Mo1–Mo2 pairs at 6.87 Å", "energy_meV_per_magnetic_atom": 0}]}, "structure": {"cell": {"a": 18.86, "b": 5.885, "c": 11.128}, "sites": [["Ba", "4c", 0.025, 0.25, 0.1105], ["Ba", "4c", 0.0657, 0.25, 0.4724], ["Ba", "4c", 0.2548, 0.25, 0.8658], ["Ba", "4c", 0.3256, 0.25, 0.54], ["Ba", "4c", 0.3603, 0.25, 0.1809], ["Al", "4c", 0.1881, 0.25, 0.2296], ["Mo", "4c", 0.0711, 0.25, 0.7947], ["Mo", "4c", 0.4353, 0.25, 0.7903], ["O", "4c", 0.1524, 0.25, 0.687], ["O", "4c", 0.2276, 0.25, 0.087], ["O", "4c", 0.2487, 0.25, 0.3478], ["O", "4c", 0.4036, 0.25, 0.9538], ["O", "4c", 0.4722, 0.25, 0.6136], ["O", "8d", 0.0158, 0.0189, 0.6783], ["O", "8d", 0.0999, 0.0034, 0.8843], ["O", "8d", 0.1346, 0.0052, 0.2419]], "relaxed_in": "r²SCAN+U (U = 2.7 eV on Mo)", "starting_structure": "a guess, made by putting other elements into another crystal's structure, and relaxing or resizing it with learned potentials"}, "ground_state": {"method": "r²SCAN+U", "program": "dft", "energy_above_hull_meV_per_atom": 13}, "notes_on_the_results": {"notes": ["By their coarse meshes of k-points, the list's energies can be several meV off.", "Spins are opposed in all of the Mo2–Mo2 pairs at 5.89 Å and in half at 6.03 Å. The spins form (010) layers 2.9 Å apart, two up and two down.", "This is the lowest state found from 42 collinear starts. The list's distances and energies, per magnetic atom, are from rougher runs with fewer k-points, on the structure relaxed from parallel spins. With the full k-points, and relaxed only where that promised a gain, this state lies 2.8 meV per magnetic atom below the state that parallel spins led to. Relaxing this order promised next to no gain, so its structure is the one to which the parallel start relaxed. Some spins of a parallel start turned over by themselves, so there is no relaxed parallel state to compare with. The list leaves out further states, from −1.4 up. The atoms that count as magnetic here are half of the Mo.", "The electrons with a U may settle in several states, and this is the lowest that a search found in this cell. A run that starts from free atoms' orbitals, with high parallel spins, ends instead in another insulating state. That lies 28 meV per atom above the lowest state that a search of the orbitals finds, with both on a starting guess that a learned potential had relaxed and DFT hadn't.", "A U works against bonds between atoms of Mo or W, and favours moments in their place: in our tests with r²SCAN, it removed the pairs of MoO₂'s measured structure, and took the real La₂Mo₂O₇ from 9 to 67 meV per atom above the hull. This crystal has such bonds, so its energy above the hull is probably too high. Here such atoms have moments and lie near enough to bond, so those moments, the structure and any gap may be false."]}}